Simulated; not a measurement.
{"formula": "Y3CmV4O16", "space_group": "C222", "property": "refractive index and optical absorption", "method": {"name": "r²SCAN by independent particles, moved to HSE06's gap, without excitons, local fields, phonons or spin–orbit coupling", "program": "dft", "known_error": "We have no test on magnets, and in our tests on 54 other crystals with direct gaps over 1.2 eV, it missed the refractive index measured below the gap by 3% on average."}, "notes": ["In a magnet one shift for all transitions is crude, and those within an ion's own shell, which colour many such crystals, are missing. If p, d or f levels of Cm form a band edge, spin–orbit coupling mixes them, which can brighten a weak or forbidden transition, though not one that parity forbids, and can shrink the spread between polarisations. r²SCAN misplaces the f levels of Cm, so the transitions from or to them are unreliable.", "Spin–orbit coupling, which is left out, narrows the band gap by an estimated 0.67 eV, and may move the onsets by as much.", "The onsets share the error of HSE06's gap. We have no test on such magnets, and in our tests on four magnetic dioxides of actinides HSE06 missed the measured gap by 0.3 eV on average.", "The remaining notes are on the crystal's structure and ground state.", "Nearly all the compounds of Cm from which the hull is built are copies of like elements' compounds, so a missing competing phase is likelier than usual.", "The gap in r²SCAN is typically 20 to 30% too narrow, by our tests.", "With spin–orbit coupling a gap in r²SCAN is usually too narrow, so it needn't be nearer the real one than the gap without.", "r²SCAN can choose the wrong magnetic order, or give one to a crystal that really has none."], "caution": "The crystal's structure or ground state is in some doubt; see the notes after the results.", "values": {"refractive_index_at_long_wavelengths": 2.01, "electronic_permittivity": 4.05, "refractive_index_at_589_nm": 2.06, "refractive_index_at_589_nm_by_polarisation": {"along a": 2.17, "along b": 2.0, "along c": 2.0}, "birefringence_at_long_wavelengths": 0.154, "birefringence_at_589_nm": 0.166, "abbe_number": 31, "onset_of_direct_absorption_at_1_per_μm_eV": 4.49, "onset_above_band_gap_eV": 0.35, "onset_of_direct_absorption_at_10_per_μm_eV": 5.1, "direct_absorption_at_589_nm_per_μm": 0, "efficiency_of_an_ideal_solar_cell_0.5_μm_thick_by_direct_absorption_percent": 0.0}, "structure": {"cell": {"a": 6.316, "b": 10.136, "c": 10.149}, "sites": [["Y", "2a", 0, 0, 0], ["Y", "4k", 0.25, 0.25, 0.2475], ["Cm", "2c", 0.5, 0, 0.5], ["V", "2b", 0, 0.5, 0], ["V", "2d", 0, 0, 0.5], ["V", "4k", 0.25, 0.25, 0.755], ["O", "8l", 0.0758, 0.3401, 0.6634], ["O", "8l", 0.0762, 0.1578, 0.8453], ["O", "8l", 0.1691, 0.0931, 0.4071], ["O", "8l", 0.1728, 0.4084, 0.0917]], "relaxed_in": "r²SCAN", "starting_structure": "a guess, made by putting other elements into another crystal's structure, with its cell estimated from like compounds, by learned potentials and a fit to DFT's volumes"}, "ground_state": {"method": "r²SCAN", "program": "dft", "energy_above_hull_meV_per_atom": 2, "magnetic_order": "ferromagnetic", "kind_of_order_is_decided_in_this_method": false}, "notes_on_the_results": {"notes": ["Every transition is moved up by 1.59 eV, which makes the least direct gap 4.15 eV, as in HSE06. That is also its band gap. The calculated cell is nearly 2 copies of a smaller one, whose bands it folds together, so the least direct gap here may be an indirect gap of that smaller cell.", "The transition across r²SCAN's least direct gap, at Γ in this cell's folded zone, is weak: its Kane energy 2|p|²/m is 0.09 eV, as a mean over polarisations (0.00 along a, 0.14 along b and 0.14 along c). That is summed over the 2 transitions within about 0.03 eV of the lowest. The first transition at that point whose mean Kane energy is 1 eV or more lies 1.21 eV higher.", "Direct absorption that is under 1 per μm, but can still matter in a thick piece, begins at the least direct gap of 4.15 eV.", "Some polarisation reaches 1 per μm at 4.47 eV, and at 4.55 eV all of them do, a spread of 0.08 eV. By axis, it is first reached at 4.47 eV along a, 4.55 eV along b and 4.55 eV along c.", "Up to 11 eV, the mean ε₂, smoothed by 0.1 eV, has peaks of 1.2 at 5.2 eV, 5.4 at 6.1 eV, 4.4 at 6.8 eV and 6.1 at 8.6 eV.", "The remaining notes are on the crystal's structure and ground state.", "The magnetic order is undecided, since the lowest states are too close to rank with confidence.", "The gap depends on the order: in r²SCAN and on the same k-points, another state, with opposed spins and no net moment, has a gap that is 0.09 eV wider."]}, "run_times": {"this_property": ["HSE06 single point with band energies (24 atoms, 24 k-points, bands at 2 k-points, spin-polarised): 6.7 min on 16 vCPUs (Intel Xeon).", "r²SCAN single point with independent-particle optics, 2 runs (24 atoms, 144 k-points, spin-polarised): 51 s (1 k-point for the optics, 85 empty bands) and 6.2 min (118 empty bands, k·p interpolation between the k-points) on 16 vCPUs (AMD EPYC).", "Together these used 3.7 vCPU-hours."]}}